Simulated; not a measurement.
{"formula": "Cd2B2O5", "space_group": "P-1", "property": "point defect", "of": {"defect": "Ge on B's site", "site": ["B", "2i", 0.3284, 0.3274, 0.656]}, "method": {"name": "HSE06 supercell at one k-point, with the atoms held where r²SCAN left them after a search in PBEsol, and corrected for its size", "program": "VASP 6.6.1, with our DFT code for the band gap and the permittivities, and pydefect 0.10.1 for the correction"}, "notes": ["Charges from +1 to −1 were calculated, in a supercell of 90 atoms whose images lie 9.5 Å apart. There, at one mean-value k-point, away from Γ, VASP relaxed eleven defect structures with PBEsol, and then, with r²SCAN, the best at each charge that the defect held. A relaxation stops, often at its first step in the second functional, once it is predicted to gain under 4 meV more in the first or 8 meV in the second, and that gain is counted. One that runs out of steps may have up to 50 meV left. The size correction (after Kumagai and Oba) uses a static permittivity of 7.3 to 11.0 by axis. Of two sites it is on the one that is lowest at a charge of +1, by 0.13 eV in PBEsol. Its other charges were started only there, and on another site its levels may differ.", "Only the nearest neighbours are listed, so longer bonds may be left out.", "The remaining notes are on the crystal's structure and ground state.", "The gap in r²SCAN is typically 20 to 30% too narrow, by our tests."], "caution": "Some of these results are doubtful; see the notes after them.", "structure": {"cell": {"a": 3.45, "b": 6.372, "c": 9.965, "alpha": 105.72, "beta": 90.78, "gamma": 91.82}, "sites": [["Cd", "2i", 0.2257, 0.3473, 0.0924], ["Cd", "2i", 0.2495, 0.7764, 0.6255], ["B", "2i", 0.3227, 0.8745, 0.1813], ["B", "2i", 0.3284, 0.3274, 0.656], ["O", "2i", 0.2007, 0.0802, 0.1981], ["O", "2i", 0.2569, 0.2922, 0.5177], ["O", "2i", 0.2713, 0.705, 0.0645], ["O", "2i", 0.2737, 0.524, 0.7495], ["O", "2i", 0.4767, 0.1527, 0.6999]], "relaxed_in": "r²SCAN", "starting_structure": "a measured one from the Crystallography Open Database"}, "values": {"host_band_gap_eV": 4.36, "stable_charges": [1, -1], "transition_levels": [{"charges": "+1/-1", "above_valence_band_eV": 3.21, "below_conduction_band_eV": 1.14}]}, "ground_state": {"method": "r²SCAN", "program": "our DFT code", "energy_above_hull_meV_per_atom": 0, "magnetic_order": "none"}, "notes_on_the_results": {"notes": ["VASP then ran HSE06 on three of the defect's structures and on the perfect cell, with the atoms held. Those are the states that were stable in r²SCAN or might become so, and the hybrid hasn't tested any other charge. The valence-band top is the perfect cell's highest level, moved by r²SCAN's step from its k-point to the true top, and the gap of 4.4 eV is HSE06's by our DFT code.", "As the Fermi level rises through the gap, the defect's charge goes from +1 to −1. (+1/−1) lies 3.21 eV above the valence-band top and 1.14 eV below the conduction-band bottom. It takes more than one electron at once (negative U), and there the charge 0 lies 0.33 eV higher.", "Counting from the valence-band top, the study from r²SCAN's energies, in the same gap, has (+1/−1) at 3.08 eV.", "At a charge of +1, it has 4 O at 1.72 to 1.85 Å, where B had 3 O at 1.35 to 1.41 Å, and lies 0.5 Å off the site, and one O atom has moved 1.1 Å towards the defect's site. At a charge of −1, it has 3 O at 1.81 to 1.90 Å, where B had 3 O at 1.35 to 1.41 Å, and lies 0.7 Å off the site.", "HSE06 often makes so wide a gap too narrow, by a few tenths of an eV or, in the widest, by over 2 eV, so levels may lie further from one edge or both than is given, and one just inside the true gap may be missed."], "on_the_method": {"known_error": "Twenty donors' levels were 0.13 eV from measured ones on average, but the eight deeper than 0.1 eV were 0.3 off and the worst 1.2."}}, "run_times": {"this_property": ["Our DFT code, r²SCAN single point (18 atoms, 48 k-points): 14 s on 4 vCPUs (Intel Xeon 6975P-C).", "Our DFT code, HSE06 single point with band energies (18 atoms, 30 k-points, bands at 1 k-point): 91 s on 16 vCPUs (Intel Xeon).", "Our DFT code, r²SCAN single point with band energies (18 atoms, 96 k-points, bands at 4 k-points): 32 s on 4 vCPUs (Intel Xeon 6975P-C).", "Our DFT code, r²SCAN DFPT Γ-point phonons, permittivity and Born charges with their ground state (18 atoms, 48 k-points, further k-points of its own for the field's response): 6 s on one H100 GPU.", "pydefect, finite-size charge corrections, 11 runs: 2 to 5 s each on 4 vCPUs, summing to 33 s.", "Its runs, timed or not, include those on the perfect crystal, and the semilocal search for the defect's structures."]}}